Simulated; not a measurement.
{"title": "H₂O breaking the last Si–O back bond of (*O)SiF₃, on α-cristobalite SiO₂(101) with 4.9 F per nm² (after 2 HF)", "sort": "cleavage of the last back bond", "process": "chemical etching, by neutral molecules or atoms in a vacuum, with no ions, light or solvent", "equation": "(*O)SiF₃ + H₂O(g) → *OH + SiF₃(OH)(g)", "notation": "A star marks an atom that is bound to the rest of the solid, a dot a dangling bond, and (g) one molecule or atom in the gas.", "surface": "α-cristobalite SiO₂(101) with 4.9 F per nm². The surface had already been through (*O)₃SiF + HF(g) → (*O)₂SiF₂ + *OH. Then came (*O)₂SiF₂ + HF(g) → (*O)SiF₃ + *OH. Each earlier step gave the lowest such product that a search found, whatever its barrier.", "molecules": ["H₂O, water"], "series": [{"series": "A molecule breaks one of a surface atom's bonds (the proton's relay: none; the surface: α-cristobalite SiO₂(101) with 4.9 F per nm²; the site: 1; the bond: to *O (a back bond); the atom's end groups: F₃; the atom's bonds to the solid: 1; the earlier steps: 2 × HF)", "what_changes": "the etchant", "here": "H₂O"}, {"series": "A molecule breaks one of a surface atom's bonds (the etchant: H₂O; the proton's relay: none; the atom's end groups: F₃; the atom's bonds to the solid: 1; the earlier steps: 2 × HF; the kind of bond: one to the solid)", "what_changes": "the surface and its site", "here": "α-cristobalite SiO₂(101) with 4.9 F per nm²; site 1; (*O)SiF₃; bond to *O (a back bond)"}, {"series": "A molecule breaks one of a surface atom's bonds (the etchant: H₂O; the proton's relay: none; the surface: α-cristobalite SiO₂(101) with 4.9 F per nm²; the site: 1; the atom's end groups at first: F; the kind of bond: one to the solid; the earlier steps' gas: HF)", "what_changes": "the number of earlier steps on that atom", "here": "2, (*O)SiF₃, bond to *O (a back bond)"}], "method": {"slab": "The slab was cut from the bulk crystal, with two sheets of tetrahedra. Its lowest layers are held at the bulk's places, and their cut bonds are capped with H. Its top was annealed with the learned potential PET-MAD-S 1.6, and r²SCAN+rVV10 then chose among several forms. For this record DFT relaxed all but the 40 held atoms of the slab's 108 (Si₃₂H₁₀O₅₆F₁₀), in a periodic cell of 12.86 by 12.86 Å at 99° (1.63 nm²) that is 25 Å high. The cell's sides and the held atoms' places were set beforehand, with our DFT code, another plane-wave PAW code.", "dft": "Plane-wave PAW DFT in VASP 6.6.1, with a cutoff of 500 eV, the Γ point alone, Gaussian smearing of 0.01 eV and a dipole correction. Each gas is one molecule in a box, at the same cutoff. The PAW datasets are VASP's F_GW_new, H_GW, O_GW_new and Si, whose projectors are applied in real space on slabs. Structures were converged on r²SCAN+rVV10's own forces, to 0.03 eV/Å unless a doubt says otherwise, by our optimiser, in which a learned potential only chooses the next point. Each energy is then a single point from a fresh start, with its total moment held at a whole number. Where a closed shell on a slab had orbitals that polarise easily, or a narrow gap, a start with opposed moments was tried too, and a triplet if that won, if the gap was narrow or, in r²SCAN+rVV10, if one atom had filled and empty levels close together. A molecule with a small gap was tried at other total moments. Other methods began from r²SCAN+rVV10's moments, and on a slab kept an open shell's total. The lowest state is given, and that search can miss a lower one. The values in HSE06-D3(BJ), rev-vdW-DF2 and RPBE are such single points on r²SCAN+rVV10's structures, and not those methods' own minima or saddles. RPBE has no dispersion term, so can put a state that dispersion binds, as it does a large adsorbed molecule, far too high. Short launches in RPBE start each run, seed its spins, and print the charges of r²SCAN+rVV10's orbitals, which they then hold still. Their energies and forces, of which VASP can warn, aren't used. HSE06's exact exchange is on VASP's coarser grid (PRECFOCK = Fast), which by an estimate puts about 1% of such cases off by 0.02 to 0.05 eV, or over 10% of a small value.", "search": "Paths were searched with the potential PET-MAD (PET-MAD-S 1.6, learned from r²SCAN without spin), with D3(BJ) added. From 1 choice of reacting atoms it relaxed 105 poses with the bonds half made, tried to climb from 11 of them to saddles, and drove the bonds from 10 other starts, and found 14 paths, repeats included. 5 of the lowest paths were then tried in DFT. The record gives one that runs downhill from the gas if there is one, and otherwise the lowest, preferring those without side reactions. Each saddle has a negative curvature in DFT, and was followed down on both sides. A lower path, or another reaction altogether, may exist. Any barrier between the gas and the path's start wasn't searched for in DFT. Beside those counts, a second search from 27 new starts, with another learned potential, offered DFT two further paths. The lowest product was also sought by a second search, from new starts.", "clusters": "A value “on a cluster” is the slab's in HSE06-D3(BJ), plus the named method's less HSE06-D3(BJ)'s on H5F3O2Si2, which is cut from each structure around the reacting atoms, with H on its 3 cut bonds. A gas is its own cluster. Those runs are PySCF's, all-electron and scalar-relativistic (X2C), with density fitting and no counterpoise correction. The functionals are in x2c-TZVPPall with added diffuse functions, and the VV10 and rVV10 terms are evaluated on densities that were converged without them. CCSD(T) is on restricted Hartree–Fock orbitals in x2c-TZVPPall, with a frozen core, and without the empty natural orbitals that MP2 and HSE06 hardly fill. MP2 adds those orbitals and the step to x2c-QZVPPall with diffuse functions, without extrapolating. Whatever the cluster leaves out, such as most of a molecule's binding by dispersion, stays the hybrid's. As a test of the cut, the change from r²SCAN+rVV10 to HSE06-D3(BJ) in the barrier differs by 0.07 eV between cluster and slab, or 5% of that value. In six steps of deposition, ωB97M-V's values on a cluster lay a mean 0.07 eV (6%) from its values on the whole slab in our DFT code, mostly binding more, and 0.19 eV (25%) for one adsorption.", "zero_point_terms": "They are harmonic, from the vibrations of 9 atoms at and around the reacting bonds, with all the others held. DFT's are from central differences of 0.03 Å, which soften the turning of an X–H, so that a free H₂'s or HF's reads up to about 200i cm⁻¹. "}, "known_errors": ["Where 17 saddles from the same search were set against experiments, mostly for small molecules on silicon and metals, r²SCAN+rVV10's energy from the gas was off by 0.38 eV on average (70% of their mean size), and too low in 16. Against seven measured activation energies of eliminations from silanes, halodisilanes and germanes in the gas, r²SCAN+rVV10 with zero-point terms was off by 0.18 eV on average (8%), and missed our mark on the changes between like reactions (0.28 eV off, or about 100% of their mean size). On those molecules ωB97M-V (7%) and CCSD(T) (5%) met our marks. The highest step of one atom's removal didn't predict the measured activation energies of eight whole etches of Si and SiO₂, and missed our mark. Three of those, all by halogens or their atoms, had a stage for which no path to a stable product was found, and the other five were off by 0.8 eV on average (about 80%). These checks, and any counts of repeated searches, are from calculations in our DFT code, another code. The quickest 26 of 28 steps that were searched afresh in both codes had the same sort of outcome, though in one a search found only a part of the path. Their r²SCAN+rVV10 barriers and other energies differed by a mean 0.018 eV (under 2%), and by at most 0.05 eV but for two reaction energies (0.13 and 0.28 eV), whose searches probably found different products. The other 2 weren't compared.", "In a random 44 steps with a whole barrier, a harder search from another seed moved that by a mean 0.04 eV (3%), and lowered no highest saddle by over 0.05 eV, but in two it found only a barrier 0.3 or 0.5 eV (5 or 48%) higher. Of eight with a partial or stray path, it lowered one by 1.05 eV (75% of those barriers' mean). Of 11 with no barrier, it gave a saddle in one. ", "Energies are electronic ones, extrapolated to no smearing, with no zero-point, thermal or entropy terms and no spin–orbit coupling. They hold for this slab and coverage, and the slab's size wasn't varied for this case.", "A surface that earlier steps prepared may not be in its lowest form. "], "reacting_bonds": {"mechanism_searched": "The reacting Si atom gains OH, and the O atom from which it parts gains H.", "site_and_mechanism": "directly", "bonds_to_form": ["Si81–O109", "O85–H110"], "bonds_to_break": ["O109–H110", "Si81–O85"]}, "outcome": "One saddle was found on the path.", "values": [{"quantity": "barrier", "definition": "The energy of the saddle less that of the adsorbed complex. The path itself starts 0.18 eV above the latter, and no barrier between those two was calculated.", "eV": {"r²SCAN+rVV10": 1.35, "CCSD(T) on a cluster": 1.53, "HSE06-D3(BJ)": 1.36, "rev-vdW-DF2": 1.27, "RPBE": 1.23, "ωB97M-V on a cluster": 1.42}, "agreement": "The slab's 3 methods with dispersion span 0.09 eV, or 7% of r²SCAN+rVV10's value.", "zero_point_term_to_add_eV": {"r²SCAN+rVV10": -0.09}}, {"quantity": "saddle's energy from the gas", "definition": "The energy of the saddle less that of the reactants apart. It's negative where the saddle lies below the gas's level.", "eV": {"r²SCAN+rVV10": 0.74, "CCSD(T) on a cluster": 1.03, "HSE06-D3(BJ)": 0.86, "rev-vdW-DF2": 0.75, "RPBE": 1.21, "ωB97M-V on a cluster": 0.9}, "agreement": "The slab's 3 methods with dispersion agree on the sign, and span 0.12 eV, or 16% of r²SCAN+rVV10's value. RPBE, without dispersion, has the same sign as r²SCAN+rVV10.", "zero_point_term_to_add_eV": {"r²SCAN+rVV10": 0.0}}, {"quantity": "reverse barrier", "definition": "The energy of the saddle less that of the path's end.", "eV": {"r²SCAN+rVV10": 1.14, "CCSD(T) on a cluster": 1.35, "HSE06-D3(BJ)": 1.22, "rev-vdW-DF2": 1.13, "RPBE": 1.38, "ωB97M-V on a cluster": 1.26}, "agreement": "The slab's 3 methods with dispersion span 0.09 eV, or 8% of r²SCAN+rVV10's value.", "zero_point_term_to_add_eV": {"r²SCAN+rVV10": -0.08}}, {"quantity": "adsorption energy", "definition": "The energy of the adsorbed complex less that of the reactants apart. It's negative where the gas binds, before it reacts. Only places near the reacting sites were searched.", "eV": {"r²SCAN+rVV10": -0.61, "CCSD(T) on a cluster": -0.5, "HSE06-D3(BJ)": -0.5, "rev-vdW-DF2": -0.52, "RPBE": -0.02, "ωB97M-V on a cluster": -0.51}, "agreement": "The slab's 3 methods with dispersion agree on the sign, and span 0.11 eV, or 18% of r²SCAN+rVV10's value.", "zero_point_term_to_add_eV": {"r²SCAN+rVV10": 0.09}}, {"quantity": "reaction energy", "definition": "The energy of the products apart less that of the reactants apart. It's negative where the step releases energy. The surface after was relaxed from this path's end, and may not be in its lowest form.", "eV": {"r²SCAN+rVV10": 0.24, "CCSD(T) on a cluster": 0.28, "HSE06-D3(BJ)": 0.24, "rev-vdW-DF2": 0.18, "RPBE": -0.17, "ωB97M-V on a cluster": 0.24}, "agreement": "The slab's 3 methods with dispersion agree on the sign, and span 0.06 eV, or 25% of r²SCAN+rVV10's value. RPBE, without dispersion, has the opposite sign to r²SCAN+rVV10.", "zero_point_term_to_add_eV": {"r²SCAN+rVV10": 0.03}}, {"quantity": "reaction energy to the lowest product found", "definition": "The same equation's energy, to the lowest product of a separate search over sites and conformers, which a learned potential proposed and DFT relaxed. No path to that product was calculated. This case's series take this value. Its route or site: directly. In it O85 is bonded to H110 and Si61; H110 is bonded to O85.", "eV": {"r²SCAN+rVV10": 0.17, "HSE06-D3(BJ)": 0.17, "rev-vdW-DF2": 0.12, "RPBE": -0.2}, "agreement": "The slab's 3 methods with dispersion agree on the sign, and span 0.05 eV, or 29% of r²SCAN+rVV10's value. RPBE, without dispersion, has the opposite sign to r²SCAN+rVV10."}, {"quantity": "reaction energy before anything leaves", "definition": "The energy of the path's end less that of the reactants apart.", "eV": {"r²SCAN+rVV10": -0.4, "CCSD(T) on a cluster": -0.32, "HSE06-D3(BJ)": -0.36, "rev-vdW-DF2": -0.38, "RPBE": -0.17, "ωB97M-V on a cluster": -0.36}, "agreement": "The slab's 3 methods with dispersion agree on the sign, and span 0.04 eV, or 10% of r²SCAN+rVV10's value. RPBE, without dispersion, has the same sign as r²SCAN+rVV10.", "zero_point_term_to_add_eV": {"r²SCAN+rVV10": 0.08}}, {"quantity": "desorption energy of what leaves", "definition": "The energy of the products apart less that of the path's end. It includes the surface's relaxation afterwards, and no barrier to it was searched for.", "eV": {"r²SCAN+rVV10": 0.64, "CCSD(T) on a cluster": 0.59, "HSE06-D3(BJ)": 0.61, "rev-vdW-DF2": 0.55, "RPBE": 0.0, "ωB97M-V on a cluster": 0.6}, "agreement": "The slab's 3 methods with dispersion agree on the sign, and span 0.09 eV, or 14% of r²SCAN+rVV10's value.", "zero_point_term_to_add_eV": {"r²SCAN+rVV10": -0.05}}], "rate_constants": {"about": "log₁₀ of rates in s⁻¹ over one saddle at one site, by harmonic transition-state theory. Each takes its method's energies, and r²SCAN+rVV10's quantum vibrations of the atoms that the zero-point terms cover, with those under 50 cm⁻¹ raised to that. The spread is that of the methods with dispersion. It isn't the whole error, since tunnelling, other paths, anharmonic motion and the other atoms' entropy are left out. None is given where a barrier is too low for the theory, or from a molecule that the method binds by under 3kT. They haven't been checked against measurements, and aren't rates of growth or etching.", "tables": [{"of": "From the gas over the saddle. It's for a free site and an ideal gas at 1 Torr, and holds while adsorbed molecules mostly desorb again. None is given where they would mostly fill the site.", "rates": [{"celsius": 25, "log10_per_second": {"r²SCAN+rVV10": -10.2, "CCSD(T) on a cluster": -15.1, "HSE06-D3(BJ)": -12.2, "rev-vdW-DF2": -10.4, "RPBE": -18.2, "ωB97M-V on a cluster": -12.9}, "spread_in_decades": 4.9}, {"celsius": 250, "log10_per_second": {"r²SCAN+rVV10": -5.1, "CCSD(T) on a cluster": -7.9, "HSE06-D3(BJ)": -6.2, "rev-vdW-DF2": -5.2, "RPBE": -9.6, "ωB97M-V on a cluster": -6.6}, "spread_in_decades": 2.8}, {"celsius": 600, "log10_per_second": {"r²SCAN+rVV10": -2.2, "CCSD(T) on a cluster": -3.9, "HSE06-D3(BJ)": -2.8, "rev-vdW-DF2": -2.2, "RPBE": -4.9, "ωB97M-V on a cluster": -3.1}, "spread_in_decades": 1.7}]}, {"of": "From the adsorbed complex over the saddle. The molecule can desorb instead, so this doesn't rank gases by how readily they react.", "rates": [{"celsius": 25, "log10_per_second": {"r²SCAN+rVV10": -9.1, "CCSD(T) on a cluster": -12.1, "HSE06-D3(BJ)": -9.2, "rev-vdW-DF2": -7.7, "RPBE": null, "ωB97M-V on a cluster": -10.1}, "spread_in_decades": 4.4}, {"celsius": 250, "log10_per_second": {"r²SCAN+rVV10": 0.0, "CCSD(T) on a cluster": -1.8, "HSE06-D3(BJ)": -0.1, "rev-vdW-DF2": 0.7, "RPBE": null, "ωB97M-V on a cluster": -0.6}, "spread_in_decades": 2.5}, {"celsius": 600, "log10_per_second": {"r²SCAN+rVV10": 4.8, "CCSD(T) on a cluster": 3.7, "HSE06-D3(BJ)": 4.7, "rev-vdW-DF2": 5.2, "RPBE": null, "ωB97M-V on a cluster": 4.4}, "spread_in_decades": 1.5}]}, {"of": "Backwards from the path's end over the saddle. The molecule can desorb instead, so this doesn't rank gases by how readily they react.", "rates": [{"celsius": 25, "log10_per_second": {"r²SCAN+rVV10": -5.9, "CCSD(T) on a cluster": -9.4, "HSE06-D3(BJ)": -7.2, "rev-vdW-DF2": -5.7, "RPBE": null, "ωB97M-V on a cluster": -8.0}, "spread_in_decades": 3.7}, {"celsius": 250, "log10_per_second": {"r²SCAN+rVV10": 1.8, "CCSD(T) on a cluster": -0.2, "HSE06-D3(BJ)": 1.1, "rev-vdW-DF2": 1.9, "RPBE": null, "ωB97M-V on a cluster": 0.6}, "spread_in_decades": 2.1}, {"celsius": 600, "log10_per_second": {"r²SCAN+rVV10": 5.9, "CCSD(T) on a cluster": 4.7, "HSE06-D3(BJ)": 5.4, "rev-vdW-DF2": 5.9, "RPBE": null, "ωB97M-V on a cluster": 5.2}, "spread_in_decades": 1.2}]}]}, "notes": ["Where two minima follow each other on the path, the saddle between them wasn't located. They can differ in conformation or in bonding."], "states": {"about": "All of these are r²SCAN+rVV10's, unless a key names another method. An atom's number is its place in the cell, and a bonded neighbour is any atom within about 1.3 times the sum of the covalent radii, which at a saddle can be a mere contact. Energies count from the surface before the step, with any arriving gas far away. An imaginary wavenumber is from DFT's curvature along a direction that the optimiser's model gave, so its size is roughly a lower limit. Stiff vibrations are the harmonic ones above 1300 cm⁻¹, of the atoms around the reacting bonds alone. A slab's gap and edges are those of the whole thin slab at its k-points, surface states and underside included, so they aren't the material's own. Where a molecule has no bound empty level, its LUMO is a state of its box. The dipole is the whole cell's, and is positive where its positive end is on top. Bader's charges are from VASP's smooth valence density, in basins that critic2 found, and in tests lay up to 0.23 e from those of our DFT code (about 6% of Si's, and 10% of H's). ", "in_order": [{"state": "the surface before the step", "is": "a minimum", "lengths_Å": {"Si81–O85": 1.6}, "bonded_neighbours_Å": {"Si81": "F107 1.56, F101 1.57, F105 1.57, O85 1.60", "O85": "Si81 1.60, Si61 1.62"}, "bader_charges_e": {"Si81": 3.28, "O85": -1.62}, "gap_eV": {"r²SCAN+rVV10": 6.9, "HSE06-D3(BJ)": 8.1}, "band_edges_from_the_vacuum_eV": {"r²SCAN+rVV10": {"highest_filled": -9.17, "lowest_empty": -2.26}, "HSE06-D3(BJ)": {"highest_filled": -10.12, "lowest_empty": -2.02}}, "dipole_e_Å": -0.98, "angles_deg": {"Si81–O85–Si61": 142}}, {"state": "the arriving gas", "is": "a molecule of H₂O", "lengths_Å": {"O109–H110": 0.96}, "stiff_vibrations_per_cm": [1629, 3778, 3882], "bonded_neighbours_Å": {"O109": "H110 0.96, H111 0.96", "H110": "O109 0.96"}, "bader_charges_e": {"O109": -1.25, "H110": 0.62}, "homo_lumo_gap_eV": {"r²SCAN+rVV10": 7.19, "HSE06-D3(BJ)": 7.95}}, {"state": "the adsorbed complex", "is": "a minimum off the path, the lowest that was found with the gas whole, which may lie at another site", "energy_eV": -0.61, "lengths_Å": {"O109–H110": 0.96, "O109–H108": 1.7, "H110–F107": 2.07}, "stiff_vibrations_per_cm": [1602, 3735, 3830], "bonded_neighbours_Å": {"F107": "Si81 1.58", "H108": "O78 0.99", "O109": "H111 0.96, H110 0.96", "H110": "O109 0.96"}, "bader_charges_e": {"F107": -0.83, "H108": 0.73, "O109": -1.28, "H110": 0.67, "sum over the atoms from the gas": 0.03}, "gap_eV": {"r²SCAN+rVV10": 6.72, "HSE06-D3(BJ)": 7.88}, "dipole_e_Å": -0.61}, {"state": "the path's start", "is": "a minimum", "energy_eV": -0.44, "lengths_Å": {"Si81–O109": 2.69, "O85–H110": 2.82, "O109–H110": 0.97, "Si81–O85": 1.61}}, {"state": "intermediate 1", "is": "a minimum", "energy_eV": -0.44, "lengths_Å": {"Si81–O109": 2.07, "O85–H110": 2.51, "O109–H110": 0.98, "Si81–O85": 1.63}}, {"state": "the saddle", "is": "a saddle", "energy_eV": 0.74, "lengths_Å": {"Si81–O109": 1.73, "O85–H110": 1.26, "O109–H110": 1.17, "Si81–O85": 1.95}, "angles_deg": {"H110–O109–Si81": 85, "O85–Si81–O109": 72, "O109–H110–O85": 127, "Si81–O85–H110": 74}, "imaginary_wavenumber_per_cm": 1004, "stiff_vibrations_per_cm": [1960, 3771], "bonded_neighbours_Å": {"Si81": "F101 1.58, F107 1.60, F105 1.60, O109 1.73, O85 1.95", "O85": "Si61 1.62, Si81 1.95", "O109": "H111 0.97, H110 1.17, Si81 1.73", "H110": "O109 1.17"}, "bader_charges_e": {"Si81": 3.28, "O85": -1.53, "O109": -1.4, "H110": 0.66}, "gap_eV": {"r²SCAN+rVV10": 6.94, "HSE06-D3(BJ)": 8.11}, "dipole_e_Å": -0.92}, {"state": "the path's end", "is": "a minimum", "energy_eV": -0.4, "lengths_Å": {"Si81–O109": 1.6, "O85–H110": 0.97, "O109–H110": 2.19, "Si81–O85": 3.58}, "stiff_vibrations_per_cm": [3557, 3758], "bonded_neighbours_Å": {"Si81": "F107 1.56, F101 1.57, F105 1.59, O109 1.60", "O85": "H110 0.97, Si61 1.62", "O109": "H111 0.98, Si81 1.60", "H110": "O85 0.97"}, "bader_charges_e": {"Si81": 3.27, "O85": -1.49, "O109": -1.47, "H110": 0.71}, "gap_eV": {"r²SCAN+rVV10": 6.88, "HSE06-D3(BJ)": 8.07}, "dipole_e_Å": -0.88}, {"state": "the surface after the step", "is": "a minimum", "lengths_Å": {"O85–H110": 0.96}, "stiff_vibrations_per_cm": [3836], "bonded_neighbours_Å": {"O85": "H110 0.96, Si61 1.63", "H110": "O85 0.96"}, "bader_charges_e": {"O85": -1.47, "H110": 0.69}, "gap_eV": {"r²SCAN+rVV10": 6.82, "HSE06-D3(BJ)": 7.95}, "band_edges_from_the_vacuum_eV": {"r²SCAN+rVV10": {"highest_filled": -8.83, "lowest_empty": -2.01}, "HSE06-D3(BJ)": {"highest_filled": -9.79, "lowest_empty": -1.84}}, "dipole_e_Å": -0.7}, {"state": "the leaving gas", "is": "a molecule of SiHOF₃", "lengths_Å": {"Si81–O109": 1.6}, "stiff_vibrations_per_cm": [3871], "bonded_neighbours_Å": {"Si81": "F101 1.56, F107 1.57, F105 1.57, O109 1.60", "O109": "H111 0.96, Si81 1.60"}, "bader_charges_e": {"Si81": 3.28, "O109": -1.44}, "homo_lumo_gap_eV": {"r²SCAN+rVV10": 8.53, "HSE06-D3(BJ)": 9.32}}]}, "structures": {"about": "Positions in Å of the reacting groups and the atoms that hold them, with the vacuum along +z. The minima and saddles are r²SCAN+rVV10's. The slab is periodic in its plane, so two bonded atoms may be printed a cell apart.", "the path's start": "Si61 7.60 13.93 11.75; Si81 7.03 12.73 14.43; O85 6.84 13.04 12.86; F101 8.14 11.61 14.55; F105 5.71 12.10 15.01; F107 7.59 13.91 15.29; O109 5.30 14.79 14.24; H110 4.55 14.40 13.77; H111 4.95 15.16 15.05", "the saddle": "Si61 7.49 14.02 11.82; Si81 6.44 12.93 14.79; O85 6.45 13.40 12.90; F101 8.01 13.01 14.80; F105 5.78 11.53 14.37; F107 6.17 12.82 16.36; O109 5.44 14.34 14.60; H110 5.61 14.17 13.45; H111 4.59 14.41 15.05", "the path's end": "Si61 7.45 14.02 11.82; Si81 4.78 11.40 15.37; O85 6.37 13.31 12.78; F101 6.29 11.03 15.52; F105 4.18 10.55 14.17; F107 4.03 10.97 16.67; O109 4.66 12.97 15.05; H110 6.36 13.42 13.74; H111 4.05 13.23 14.33"}, "run_times": ["search for the lowest product with the learned potential PET-MAD and D3(BJ), 3 runs (106 to 111 atoms): 277 to 512 s each on 16 vCPUs (AMD EPYC, Intel Xeon).", "relaxations with the learned potential PET-MAD and D3(BJ) (108 atoms): 595 s on 8 vCPUs (AMD EPYC).", "search for the step's paths with the learned potential PET-MAD and D3(BJ) (111 atoms): 2,351 s on 16 vCPUs (Intel Xeon).", "starts for a second search with the learned potential PET-MAD and D3(BJ) (111 atoms): 367 s on 8 vCPUs (AMD EPYC).", "searches for saddles and their ends with a learned potential, and not DFT (111 atoms): 71 s on one shared H100.", "single points on a second search's paths with the learned potential PET-MAD and D3(BJ) (111 atoms): 226 s on 4 vCPUs (AMD EPYC).", "first guesses at the step's saddles with the learned potential PET-MAD and D3(BJ) (111 atoms): 403 s on 16 vCPUs (AMD EPYC).", "relaxations with a learned potential, and not DFT (105 atoms): 7 s on one shared H100.", "checks of the proposed structures with the learned potential PET-MAD and D3(BJ) (111 atoms): 48 s on 8 vCPUs (AMD EPYC).", "single points of a molecule or a capped cluster in HSE06-D3(BJ), ωB97M-V, r²SCAN+rVV10, in a triple-zeta basis, in PySCF, 7 runs (3 to 12 atoms): 12 to 83 s each on 8 vCPUs (AMD EPYC, Intel Xeon).", "CCSD(T) of a molecule or a capped cluster in a triple-zeta basis, with MP2 in a quadruple-zeta one, in PySCF, 4 runs (3 to 9 atoms): 6 to 74 s each on 8 vCPUs (AMD EPYC, Intel Xeon).", "CCSD(T) of a molecule or a capped cluster in a triple-zeta basis, with MP2 in a quadruple-zeta one, in PySCF, 3 runs (12 atoms): 134 to 201 s each on 16 vCPUs (AMD EPYC)."]}